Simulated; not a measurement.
{"formula": "CuZn2", "space_group": "Cmcm", "property": "relaxed structure and formation energy", "method": {"name": "r²SCAN", "program": "dft", "known_error": "On alloys and other crystals with few anions or none in our tests, it missed measured formation enthalpies by 0.05 eV per atom and volumes by 1.5% on average. Its competing phases and elements may have used any of our builds. Put on one zero, their energies agreed within 0.13 meV per atom in nine of ten, but about one magnetic run in fifty ended in another state."}, "notes": ["A learned potential took the relaxation's first steps, and DFT finished it. No distortion of lower symmetry was looked for, except any that an order of spins or orbitals brings, so the crystal may be unstable against one.", "The hull is built from a list of measured and predicted phases of these elements, in the same method. Most of those were relaxed by a learned potential and then loosely by DFT, which in a few left the potential's cell as it was.", "In our tests the cohesive energies of 22 transition metals missed by 0.4 eV per atom on average, and a compound carries its elements' errors in proportion.", "The states at the Fermi level are averaged over about 0.1 eV.", "The formation energy is relative to fcc Cu and hcp Zn."], "structure": {"cell": {"a": 8.004, "b": 4.542, "c": 4.258}, "sites": [["Cu", "4c", 0, 0.1697, 0.25], ["Zn", "8g", 0.1632, 0.6758, 0.25]], "relaxed_in": "r²SCAN", "before_relaxation": {"source": "a calculated one from the Open Quantum Materials Database", "space_group": "Cmcm", "cell": {"a": 8.09, "b": 4.621, "c": 4.28}, "sites": [["Cu", "4c", 0, 0.1698, 0.25], ["Zn", "8g", 0.1633, 0.6758, 0.25]]}}, "values": {"formation_energy_eV_per_atom": -0.09, "energy_above_hull_meV_per_atom": 26, "cohesive_energy_eV_per_atom": 2.37, "band_gap_eV": 0.0, "states_at_fermi_level_per_eV_per_atom": 0.23, "unenhanced_sommerfeld_coefficient_mJ_per_K2_per_mol_of_atoms": 0.55, "density_g_per_cm3": 8.34, "volume_Å3_per_atom": 12.9, "magnetic_order": "none", "dimensions_of_bonding": 3, "is_polar": false, "nearest_neighbours_Å": {"Cu–Zn": 2.59}, "neighbours": {"Cu": "10 Zn at 2.59 to 2.70 Å and 2 Cu at 2.63 Å [anticuboctahedron]", "Zn": "5 Cu at 2.59 to 2.70 Å and 7 Zn (1 at 2.61, 2 at 2.63 and 4 at 2.66 Å) [anticuboctahedron]"}, "lowest_mixture_of_other_formulas": [{"formula": "Cu17Zn35", "space_group": "P1", "share_of_atoms": 0.889, "formation_energy_eV_per_atom": -0.115, "structure_is_from": "the Materials Project"}, {"formula": "Cu5Zn8", "space_group": "I-43m", "share_of_atoms": 0.111, "formation_energy_eV_per_atom": -0.126, "structure_is_from": "the Materials Project"}], "energy_above_that_mixture_meV_per_atom": 26}, "measured": ["Measured on CuZn2 (danbaite, cubic): density 7.36 g/cm³ (calculated from cell, X-ray).", "Measured on CuZn2 (phase not stated): formation enthalpy -10.413 kcal/mol.", "Measured on Zn2Cu (phase not stated): formation enthalpy -10.4 kcal/mol, or -0.15 eV/atom (298 K)."], "notes_on_the_results": {"notes": ["Another structure of this formula, one from Alexandria in space group Pnma, lies 3 meV per atom below the crystal, which counts as a tie, and has nearly the same volume.", "No lower state came from starting with parallel spins."]}, "run_times": {"relaxation_and_ground_state": ["The learned potential PET-MAD, first guess at the structure, which DFT may not use (6 atoms): 17 s on 4 vCPUs (AMD EPYC).", "r²SCAN single point, 5 runs (6 atoms): from 7 s (120 k-points, spin-polarised) to 14 s (1,152 k-points) on 4 vCPUs (AMD EPYC), summing to 52 s.", "r²SCAN relaxation (6 atoms, 504 k-points, 5 steps): 14 s on 4 vCPUs (AMD EPYC).", "r²SCAN relaxation (6 atoms, 1,152 k-points, 5 steps): 10 s on 16 vCPUs (AMD EPYC).", "r²SCAN single point with band energies (6 atoms, 640 k-points, bands at 430 k-points): 8 s on 16 vCPUs (AMD EPYC).", "Together these used 10 vCPU-minutes."]}}